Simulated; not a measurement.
{"formula": "C13H13BrO3S", "space_group": "P-1", "property": "relaxed structure and formation energy", "method": {"name": "r²SCAN+rVV10", "program": "dft", "known_error": "On molecular and organic crystals with hydrogen in our tests, none with a Hubbard U, it put 14 formation energies 0.1 eV per atom below their measured enthalpies, and made volumes 5% too small, on average. Its competing phases and elements may have used any of our builds. Put on one zero, their energies agreed within 0.13 meV per atom in nine of ten, but about one magnetic run in fifty ended in another state."}, "notes": ["The hull is built from a list of measured and predicted phases of these elements, in the same method. Most of those were relaxed by a learned potential and then loosely by DFT, which in a few left the potential's cell as it was.", "The formation energy leaves out zero-point energy, which matters with so much hydrogen.", "The cohesive energy is relative to free atoms, and not to free molecules.", "An organic compound can lie far above the hull and still keep, since its bonds change only over high barriers.", "The groups are judged by their atoms' distances, and leave out bonds to metals.", "A label such as C1 counts that element's sites, in the structure's order.", "The formation energy is relative to graphite, H₂ molecules, O₂ molecules, orthorhombic S₈ and solid Br₂.", "Our list of phases has no other structure of this formula, so none was compared.", "In a crystal of molecules, the gap in r²SCAN+rVV10 was typically 35 to 45% narrower than by G₀W₀ in our tests."], "structure": {"cell": {"a": 7.313, "b": 9.872, "c": 9.888, "alpha": 98.41, "beta": 101.9, "gamma": 109.57}, "sites": [["C", "2i", 0.0591, 0.155, 0.1399], ["C", "2i", 0.0807, 0.6163, 0.8264], ["C", "2i", 0.086, 0.6228, 0.1846], ["C", "2i", 0.0968, 0.4738, 0.8126], ["C", "2i", 0.1147, 0.4073, 0.1619], ["C", "2i", 0.1132, 0.2511, 0.5394], ["C", "2i", 0.1356, 0.8695, 0.8471], ["C", "2i", 0.1586, 0.7829, 0.1927], ["C", "2i", 0.1889, 0.2964, 0.1438], ["C", "2i", 0.2108, 0.7586, 0.8307], ["C", "2i", 0.2953, 0.3896, 0.6211], ["C", "2i", 0.3033, 0.521, 0.5561], ["C", "2i", 0.3115, 0.8768, 0.3303], ["H", "2i", 0.0267, 0.7298, 0.4655], ["H", "2i", 0.0292, 0.8166, 0.178], ["H", "2i", 0.1101, 0.0642, 0.1279], ["H", "2i", 0.1078, 0.1575, 0.5873], ["H", "2i", 0.1206, 0.2219, 0.4302], ["H", "2i", 0.1748, 0.5519, 0.563], ["H", "2i", 0.2286, 0.8096, 0.1069], ["H", "2i", 0.2958, 0.4923, 0.4436], ["H", "2i", 0.3396, 0.3189, 0.1322], ["H", "2i", 0.3626, 0.7808, 0.8217], ["H", "2i", 0.4331, 0.3675, 0.6253], ["H", "2i", 0.4415, 0.6175, 0.6085], ["H", "2i", 0.4515, 0.0775, 0.4369], ["O", "2i", 0.2167, 0.5536, 0.1691], ["O", "2i", 0.348, 0.0179, 0.3431], ["O", "2i", 0.392, 0.8248, 0.4195], ["S", "2i", 0.3115, 0.4336, 0.8122], ["Br", "2i", 0.3009, 0.0668, 0.8515]], "relaxed_in": "r²SCAN+rVV10", "before_relaxation": {"source": "a measured one from the Crystallography Open Database", "space_group": "P-1", "cell": {"a": 7.469, "b": 9.945, "c": 10.065, "alpha": 98.41, "beta": 102.15, "gamma": 110.34}, "sites": [["C", "2i", 0.0565, 0.1574, 0.1417], ["C", "2i", 0.0802, 0.617, 0.8264], ["C", "2i", 0.084, 0.6222, 0.1856], ["C", "2i", 0.0945, 0.4747, 0.8122], ["C", "2i", 0.1116, 0.4081, 0.1631], ["C", "2i", 0.1171, 0.2543, 0.5434], ["C", "2i", 0.1355, 0.8691, 0.8475], ["C", "2i", 0.1588, 0.7831, 0.1936], ["C", "2i", 0.184, 0.2986, 0.1461], ["C", "2i", 0.2086, 0.7595, 0.8318], ["C", "2i", 0.2939, 0.3942, 0.6261], ["C", "2i", 0.3014, 0.5246, 0.5621], ["C", "2i", 0.3114, 0.8765, 0.3292], ["H", "2i", 0.0038, 0.7317, 0.4565], ["H", "2i", 0.0471, 0.8131, 0.1809], ["H", "2i", 0.0989, 0.0799, 0.1316], ["H", "2i", 0.1197, 0.1741, 0.5856], ["H", "2i", 0.1232, 0.2318, 0.4489], ["H", "2i", 0.189, 0.5484, 0.5686], ["H", "2i", 0.217, 0.8019, 0.1172], ["H", "2i", 0.298, 0.4996, 0.4656], ["H", "2i", 0.3119, 0.3185, 0.1379], ["H", "2i", 0.3373, 0.7798, 0.8251], ["H", "2i", 0.4135, 0.3763, 0.6205], ["H", "2i", 0.422, 0.6084, 0.6118], ["H", "2i", 0.425, 0.059, 0.409], ["O", "2i", 0.2139, 0.5548, 0.1707], ["O", "2i", 0.3525, 0.0174, 0.3402], ["O", "2i", 0.3861, 0.8256, 0.4173], ["S", "2i", 0.3065, 0.4361, 0.8127], ["Br", "2i", 0.3003, 0.0665, 0.8555]]}}, "values": {"formation_energy_eV_per_atom": -0.226, "energy_above_hull_meV_per_atom": 183, "cohesive_energy_eV_per_atom": 4.86, "band_gap_eV": 3.51, "gap_is_direct": false, "least_direct_gap_eV": 3.56, "density_g_per_cm3": 1.71, "volume_Å3_per_atom": 10.32, "magnetic_order": "none", "covalent_groups_of_non_metals_per_formula_unit": {"C13H13BrO3S": 1}, "dimensions_of_bonding": 0, "is_polar": false, "nearest_neighbours_Å": {"H–O": 1.02, "C–H": 1.08, "C–O": 1.23, "C–C": 1.37, "C–S": 1.74, "C–Br": 1.91}, "neighbours": {"C1, C9 and C10": "1 H at 1.08 Å and 2 C at 1.38 to 1.40 Å (C–C–C 116 to 120°)", "C2": "3 C (2 at 1.40 and 1 at 1.44 Å)", "C3 and C5": "2 C at 1.37 to 1.47 Å and 1 O at 1.37 Å", "C4": "2 C at 1.37 and 1.44 Å (106° apart) and 1 S at 1.74 Å", "C6 and C12": "3 H at 1.09 Å and 1 C at 1.52 Å", "C7": "2 C at 1.38 and 1.40 Å (123° apart) and 1 Br at 1.91 Å", "C8": "2 H at 1.09 and 1.10 Å (107° apart) and 2 C at 1.47 and 1.51 Å (C–C–C 114°)", "C11": "1 H at 1.09 Å, 2 C at 1.52 Å (C–C–C 112°) and 1 S at 1.85 Å", "C13": "2 O at 1.23 and 1.31 Å (124° apart) and 1 C at 1.51 Å", "H1, H2, H3, H4, H5, H6, H7, H8, H9, H10, H11 and H12": "1 C at 1.08 to 1.10 Å", "H13": "1 O at 1.02 Å, facing 1 O at 1.56 Å (O–H···O 177°)", "O1": "2 C at 1.37 Å (106° apart)", "O2": "1 H at 1.02 Å and 1 C at 1.31 Å", "O3": "1 C at 1.23 Å", "S": "2 C at 1.74 and 1.85 Å (103° apart)", "Br": "1 C at 1.91 Å"}, "lowest_mixture_of_other_formulas": [{"formula": "C", "share_of_atoms": 0.371}, {"formula": "(H3O)Br·2H2O", "space_group": "Cc", "share_of_atoms": 0.355, "formation_energy_eV_per_atom": -0.978, "structure_is_from": "the Materials Project"}, {"formula": "CH4", "space_group": "I-43m", "share_of_atoms": 0.242, "formation_energy_eV_per_atom": -0.258, "structure_is_from": "the Materials Project"}, {"formula": "S", "share_of_atoms": 0.032}], "energy_above_that_mixture_meV_per_atom": 183}, "measured": ["Measured at an unlisted temperature: a = 7.469 Å, b = 9.945 Å, c = 10.065 Å, α = 98.41°, β = 102.15° and γ = 110.34° (Seo et al., Acta Crystallographica E, 2012; COD 2233076). The relaxed volume is 3.8% smaller. In the measured cell, the relaxed fractional coordinates put every atom but H within 0.08 Å of its measured place, and every H within 0.30 Å. A measured place of H is often rough, above all where it was found with X-rays, which hardly see H and put it too near the atom that it is bonded to."], "notes_on_the_results": {"notes": ["DFT reaches this structure both by itself and after a learned potential has taken the relaxation's first steps. No distortion of lower symmetry was looked for, except any that an order of spins or orbitals brings, so the crystal may be unstable against one.", "The strongest bonds, judged by their lengths, form separate C₁₃H₁₃O₃SBr groups, and the shortest contact between those is H–O at 1.56 Å. Between atoms other than H it is O–O at 2.58 Å.", "No moments survive from a start with parallel spins.", "The band gap is indirect, from a point near k = (−0.42, 0.63, 0.12) to the zone-boundary point k = (0, 0.5, 0). The least direct gap lies at a point near k = (−0.27, 0.62, 0.04). Here k is in the reciprocal axes of the conventional cell."]}, "run_times": {"relaxation_and_ground_state": ["The learned potential PET-MAD, first guess at the structure, which DFT may not use (62 atoms): 35 s on 4 vCPUs (Intel Xeon).", "r²SCAN+rVV10 single point, 2 runs (62 atoms, 18 k-points, spin-polarised): 10 to 18 s each on 16 vCPUs.", "r²SCAN+rVV10 relaxation, 3 runs (62 atoms): from 24 s (12 k-points, 12 steps) to 51 s (18 k-points, 14 steps) on 16 vCPUs, summing to 1.7 min.", "r²SCAN+rVV10 single point with band energies, 3 runs (62 atoms, 18 k-points): from 18 s (bands at 30 k-points) to 42 s (bands at 25 k-points) on 16 vCPUs, summing to 93 s.", "Together these used 62 vCPU-minutes."]}}